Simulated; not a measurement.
{"formula": "Ni2RuS4", "space_group": "Imma", "property": "Bader charges", "method": {"name": "r²SCAN, with Bader's analysis of the density", "program": "our DFT code", "known_error": "In our tests on over 100 crystals, our DFT code's and VASP's mean charges of an element differed by 0.01 e in the median, and by about 0.3 e at most, in perchlorates, where our DFT code's match a calculation with all the electrons."}, "notes": ["Sites are numbered by element in the order of the structure's list, and are given only where an element's atoms differ by 0.05 e or more.", "A Bader charge is not an oxidation state: in a salt it's usually smaller, and in an alloy it also counts how the atoms share the space.", "Our own script averages the atoms' charges, and gives any maximum of the density on a bond between two like atoms of a non-metal or metalloid to those atoms.", "Electrons between the atoms, as in an electride, count as an atom's unless the density has a maximum there.", "The remaining notes are on the crystal's structure and ground state.", "r²SCAN can give a metal moments that are too large, or that the real one lacks, and can choose the wrong order."], "caution": "The crystal's structure or ground state is in some doubt; see the notes after the results.", "structure": {"cell": {"a": 6.579, "b": 6.843, "c": 9.623}, "sites": [["Ni", "4a", 0, 0, 0], ["Ni", "4e", 0, 0.25, 0.6279], ["Ru", "4c", 0.25, 0.25, 0.25], ["S", "8h", 0, 0.0048, 0.2395], ["S", "8i", 0.2358, 0.25, 0.0047]], "relaxed_in": "r²SCAN", "starting_structure": "a calculated one from the Alexandria database"}, "values": {"mean_charges_e": {"Ni": 0.64, "Ru": 0.81, "S": -0.52}, "charges_of_unlike_sites_e": {"Ni1": 0.72, "Ni2": 0.56}, "mean_basin_volumes_Å3": {"Ni": 10.9, "Ru": 13.2, "S": 18.3}}, "ground_state": {"method": "r²SCAN", "program": "our DFT code", "energy_above_hull_meV_per_atom": 96, "magnetic_order": "ferrimagnetic", "kind_of_order_is_decided_in_this_method": false}, "notes_on_the_results": {"notes": ["The remaining notes are on the crystal's structure and ground state.", "The magnetic order is undecided, since the lowest states are too close to rank with confidence.", "The ground state leaves out spin–orbit coupling, which is strong on Ru, and can change or remove the moments, and with them the order and any gap."]}, "run_times": {"this_property": ["Our DFT code, r²SCAN single point with Bader charges (14 atoms, 432 k-points, spin-polarised): 98 s on 16 vCPUs (Intel Xeon)."]}}